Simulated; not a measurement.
{"formula": "Sc3Se2", "space_group": "Pnma", "property": "Bader charges", "method": {"name": "r²SCAN, with Bader's analysis of the density", "program": "our DFT code", "known_error": "In our tests on over 100 crystals, our DFT code's and VASP's mean charges of an element differed by 0.01 e in the median, and by about 0.3 e at most, in perchlorates, where our DFT code's match a calculation with all the electrons."}, "notes": ["Sites are numbered by element in the order of the structure's list, and are given only where an element's atoms differ by 0.05 e or more.", "A Bader charge is not an oxidation state: in a salt it's usually smaller, and in an alloy it also counts how the atoms share the space.", "Our own script averages the atoms' charges, and gives any maximum of the density on a bond between two like atoms of a non-metal or metalloid to those atoms.", "Electrons between the atoms, as in an electride, count as an atom's unless the density has a maximum there."], "structure": {"cell": {"a": 10.461, "b": 3.698, "c": 10.328}, "sites": [["Sc", "4c", 0.0446, 0.25, 0.1258], ["Sc", "4c", 0.2109, 0.25, 0.7988], ["Sc", "4c", 0.3761, 0.25, 0.0666], ["Se", "4c", 0.3056, 0.25, 0.5004], ["Se", "4c", 0.4714, 0.25, 0.8224]], "relaxed_in": "r²SCAN", "starting_structure": "a calculated one from the Alexandria database"}, "values": {"mean_charges_e": {"Sc": 1.17, "Se": -1.75}, "charges_of_unlike_sites_e": {"Sc1": 1.31, "Sc2": 1.23, "Sc3": 0.97}, "mean_basin_volumes_Å3": {"Sc": 14.2, "Se": 28.6}}, "ground_state": {"method": "r²SCAN", "program": "our DFT code", "energy_above_hull_meV_per_atom": 20, "magnetic_order": "none"}, "run_times": {"this_property": ["Our DFT code, r²SCAN single point with Bader charges (20 atoms, 224 k-points): 24 s on 16 vCPUs (AMD EPYC)."]}}